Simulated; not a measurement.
{"formula": "BaLa2Rh", "space_group": "R-3m", "property": "magnetic ground state among collinear orders", "method": {"name": "r²SCAN", "program": "dft", "known_error": "On metals with no moment on V to Ni or in an f shell in our tests, it told rightly whether a magnet has a net moment or is an antiferromagnet in 4 of 7, gave moments to 7 of 18 that have no magnetic order, and made weak magnets' moments several times too large. Its competing phases and elements may have used any of our builds. Put on one zero, their energies agreed within 0.13 meV per atom in nine of ten, but about one magnetic run in fifty ended in another state."}, "notes": ["The moments are spins alone, and a site's is that within a sphere whose radius is about 0.4 of its atom's shortest bond."], "caution": "Some of these results are doubtful; see the notes after them.", "values": {"magnetic_order": "antiferromagnetic", "kind_of_order_is_decided_in_this_method": true, "net_moment_μB_per_formula_unit": 0.0, "site_moments_μB": {"Ba": [0.18, -0.18]}, "list_of_orders": [{"order": "the ground state's order (spins opposed in all of the Ba–Ba pairs at 10.70 Å)", "energy_meV_per_magnetic_atom": -8.3}, {"order": "parallel spins", "energy_meV_per_magnetic_atom": 0}, {"order": "no moments", "energy_meV_per_magnetic_atom": 7.8}]}, "structure": {"cell": {"a": 4.247, "c": 31.14}, "sites": [["Ba", "3a", 0, 0, 0], ["La", "6c", 0, 0, 0.215], ["Rh", "3b", 0, 0, 0.5]], "relaxed_in": "r²SCAN", "starting_structure": "a calculated one from the Alexandria database"}, "ground_state": {"method": "r²SCAN", "program": "dft", "energy_above_hull_meV_per_atom": 43}, "notes_on_the_results": {"notes": ["By their coarse meshes of k-points, the list's energies can be several meV off.", "Another structure of this formula, one from Alexandria in space group R3m, lies 18 meV per atom below the crystal.", "Spins are parallel out to 8.49 Å, and opposed in all of the Ba–Ba pairs at 10.67 Å and in none at 11.24 Å. The spins form alternating (001) layers, 10.4 Å apart. DFT often gives a metal weak moments that the real one lacks, so this one's may not be real.", "This is the lowest state found from five collinear starts. The list's distances and energies, per Ba, are from rougher runs with fewer k-points, on the structure relaxed from parallel spins. With the two compared states relaxed and with the full k-points, this state lies 5.0 meV per Ba below parallel spins."]}}